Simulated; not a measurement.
{"formula": "PdSi64", "space_group": "R-3m", "property": "band gap", "method": {"name": "HSE06, without phonons or spin–orbit coupling, but for the values that name the coupling", "program": "dft", "known_error": "In our tests on nine compounds of Pd, Pt or Ir without moments, none an oxide, fluoride or chloride, HSE06 missed the measured gap by 0.3 eV on average, either way."}, "notes": ["Whether the gap is direct is left open, since the calculated cell is nearly 32 copies of a smaller one, whose bands it folds together."], "values": {"band_gap_eV": 0.92, "gap_type": null, "least_direct_gap_eV": null, "band_gap_with_spin_orbit_eV": 0.92}, "structure": {"cell": {"a": 15.459, "c": 18.898}, "sites": [["Pd", "3a", 0, 0, 0], ["Si", "6c", 0, 0, 0.1846], ["Si", "6c", 0, 0, 0.3102], ["Si", "18h", 0.0829, 0.9171, 0.3534], ["Si", "18h", 0.0829, 0.9171, 0.4784], ["Si", "18h", 0.0845, 0.9155, 0.8539], ["Si", "18h", 0.0882, 0.9118, 0.9784], ["Si", "18h", 0.1646, 0.8354, 0.6431], ["Si", "18h", 0.1665, 0.8335, 0.5186], ["Si", "36i", 0.0004, 0.25, 0.3131], ["Si", "36i", 0.0003, 0.2505, 0.8117]], "relaxed_in": "r²SCAN", "starting_structure": "a calculated one from the Open Quantum Materials Database"}, "ground_state": {"method": "r²SCAN", "program": "dft", "energy_above_hull_meV_per_atom": 29, "band_gap_eV": 0.58, "magnetic_order": "none"}, "notes_on_the_results": {"notes": ["Spin–orbit coupling doesn't change the gap in r²SCAN on this structure, and so is taken not to change HSE06's."]}, "run_times": {"this_property": ["HSE06 single point with band energies (65 atoms, 4 k-points, bands at 3 k-points): 38 s on 32 vCPUs (AMD EPYC).", "r²SCAN+SOC single point with band energies (65 atoms, 3×3×3 k-mesh, with a search for the band edges over many further k-points): 62 s on 16 vCPUs (AMD EPYC).", "Together these used 37 vCPU-minutes.", "Of these, the runs added for a study of the band edges with spin–orbit coupling (methods run: r²SCAN+SOC) used 17 vCPU-minutes.", "A calculation may also rest on runs that weren't added for it."]}}